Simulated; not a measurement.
{"defect": "a dangling bond on Si, backed by two O and one Si", "passivant": "Al in place of the Si", "place": "1.4 Å into the amorphous SiO₂ from interface 1, Si(110) under SiO₂", "stack": "SiO₂ on Si(110)", "series": ["one dangling bond's passivants (at H123, a dangling bond on Si, backed by two O and one Si) in a stack of SiO₂ on Si(110), by the passivant", "Al in place of the Si on the dangling bonds in a stack of SiO₂ on Si(110)", "Al in place of the X (X is the site's own atom), at the dangling bond that H123 leaves in a stack of SiO₂ on Si(110), and in stacks of the same bonding, by the channel's share of Ge"], "model": "The clean cell has 231 atoms and is 10.9 × 11.5 Å in the plane. It repeats 19 Å of Si and 12 Å of amorphous SiO₂, with no vacuum. In the plane the Si has r²SCAN's lattice constant (a = 5.444 Å). The film is one small, fully bonded network of about 2.3 g/cm³, which stands in for the glass. The channel's atoms with one, two and three bonds to O number 10, 1 and 0 at interface 1, and 10, 0 and 0 at interface 2. The cell is one of 48 networks that were annealed by switching bonds under a model of springs, with six H atoms on chosen sorts of site. The learned potential PET-MAD relaxed the lowest, and r²SCAN chose among eight for a low energy, a clean gap, a small field in the channel and a usual density. The cell was aged until 47 anneals and pushes with PET-MAD proposed nothing that r²SCAN put 0.01 eV lower. r²SCAN then relaxed its atoms and its period. A real interface has many local structures, and this is only one.", "method": "Plane-wave PAW DFT in our DFT code, with waves that fade out about a cutoff of 510 eV and end at 561, the one k-point (¼, ¼, ¼) and 0.01 eV of Gaussian smearing. The meta-GGA r²SCAN and the screened hybrid HSE06 each relaxed all the atoms, at a fixed lattice. The learned potential PET-MAD, which knows no charge, relaxed 12 starts of the bare defect and 15 with the passivant, and proposed their forms. Rough neutral single points, and then the relaxed states' orbitals, suggested which charges could be stable with the Fermi level between about -1.6 and 2.7 eV on HSE06's scale below. No charge past ±4 was tried, nor past ±2 in a cell that differs from the clean one only by an O atom or an added H. r²SCAN relaxed the likeliest forms, and any that were built by rule, with the charge +1, 0 or −1 when bare and +2 or 0 with the passivant. HSE06 relaxed the lowest of them, and further starts. Each charge's lowest state was then solved again with a free spin and a search for lower electronic states. A charge counts only if it stays at the defect, and its periodic images are removed by this study's own solution of Komsa and Pasquarello's model for layered dielectrics. The single points are only of the charges that HSE06 holds. So small a cell can't show a shallow level. A layer's band edges are calculated apart, in the same functional on a k-mesh, and lined up by the potential at its inner atoms. They are the bulk material's, and lack a thin layer's confinement, though a monolayer's are those of the lone sheet. A crystal's have r²SCAN's shift from spin–orbit coupling, which nothing else has, and a glass's lie in the tails of its bands. No energy has vibrations or temperature.", "known_errors": "Against 10 measured activation energies of H₂'s reaction with dangling bonds and of the H's loss, with zero-point terms, HSE06 was 0.35 eV off on average (16% of their size). That missed our marks, but beat predicting no change between like cases. The others' mean misses were: HISS 0.36 eV (17%), r²SCAN 0.39 eV (18%). At the Si and Ge of a channel, its barriers counted from H₂ in the gas were on average 0.33 eV too low (21%), and its energies to free an H atom 0.48 eV too high (18%). Some of the measured barriers count from H₂ dissolved in the oxide, which could move that first error by 0.1 eV (6%) either way. Those are all in Si, SiGe, SiC or SiO₂, and no other material's, passivant's or step's energy was checked. r²SCAN's anharmonic X–H stretches were on average 2.6% from 12 measured ones, some of them on free surfaces. That failed our check, as it did no better between like cases than predicting no change. Against 10 measured levels of dangling bonds at Si and SiC under SiO₂, HSE06 was 0.58 eV off on average (28% of the gap). That failed our check, as it did no better between like cases than predicting no change. On Si its +1/0 levels were on average 0.31 eV too low (28%), and its 0/−1 levels 0.13 eV too high (12%). On SiC those of a C adatom over a second-layer C, which may not be the measured centre, were 2.01 eV too high (62%). Against 46 measured levels of main-group defects in bulk crystals, placed in the middle of such stacks' channels, HSE06 gave a value for 43, and was 0.13 eV off on average (7% of the gap). That missed our marks, but beat predicting no change between like cases. Against 24 measured levels of transition metals placed likewise, HSE06 was 0.18 eV off on average (13% of the gap). That passed our check. Against 9 measured levels in insulators, which are less surely assigned, HSE06 gave a value for 7, and was 0.54 eV off on average (8% of the insulator's calculated gap), mostly too low. That missed our marks, but beat predicting no change between like cases. Against 36 measured valence offsets at insulators, HSE06 was 0.73 eV off on average (36% of their size), mostly too low. That missed our marks, but beat predicting no change between like cases. HSE06's isotropic hyperfine couplings were a median of 22% from 9 measured ones. That missed our marks, but beat predicting no change between like cases. This stack's HSE06 barrier for holes from Si into amorphous SiO₂, as a mean over its interfaces, is 0.91 eV (20%) under the median of 4 laboratories' measurements. This stack's HSE06 barrier for electrons from the valence edge of Si into amorphous SiO₂, as a mean over its interfaces, is 0.33 eV (8%) under the median of 2 laboratories' measurements. A 4×4 k-mesh moved r²SCAN's formation energies of seven defects by up to 0.03 eV (about 1%) in a stack on Si that is 12 Å wide, and a Si vacancy's by 0.18 eV (about 5%) in one of 11 Å. The search for forms had one round unless the method says two, and it can miss a lower one, above all in a glass. After one round, a harder search put some charge over 0.1 eV lower in r²SCAN in 18 of 70 random defects, by 0.55 eV on average (19% of those formation energies) and up to 1.3. After two, a third round did so in 8 of 50 others, by 0.47 eV on average (23% of those formation energies) and up to 1.0. A state with fewer than two unpaired electrons had our DFT code's light search for lower electronic states, and its standard one lowered none of 180 such states. In 139 defects, VASP's r²SCAN levels on the same structures differed by 0.02 eV on average (0.8% of the first layer's HSE06 gap). In 73 cases drawn at random, a wider search from another seed found a passivated form over 0.1 eV lower in r²SCAN for 21, by up to 3.44 eV (74% of its binding energy). In 69 cases, VASP's r²SCAN binding energy on the same structures differed by 0.03 eV on average (0.5%).", "notes": ["Bare: The defect may have further levels in its own layer's wider gap, since a charge whose orbital lies in the bands of Si can't be kept on it here.", "Bare: At a level outside the gap of Si, one of the two charges would in time give its carrier to those bands. It stays at the defect here, since this thin cell's gap is wider or its own atoms hold it.", "With the passivant: Other charges were tried only in r²SCAN, which gave none that HSE06 took up. This cell can't show a shallow level.", "With the passivant: The defect may have further levels in its own layer's wider gap, since a charge whose orbital lies in the bands of Si can't be kept on it here."], "conventions": "Edges, levels and orbitals count from each functional's own valence edge of Si, where that layer comes nearest to the bare defect. A built-in field makes that edge vary with depth, which moves any energy that changes the charge. A binding energy is what it takes to remove the passivant, and a reaction energy is negative where passivation gives energy off. A solid element has its r²SCAN structure, a dense k-mesh, and no spin unless it's Cr, Mn, Fe, Co or Ni. A hybrid's energy for a metal is a doubtful zero, as the program often warned there of an unstable state, and its search lowered Co and Ni by 0.1 to 0.3 eV an atom. An energy at an edge or at mid-gap has the Fermi level there in Si, and each defect in its lowest held charge. Atoms keep their numbers in the clean stack, added ones follow those, and z runs across the layers. Each near atom is at its periodic image nearest the defect, so a bond may cross the cell's edge. An IAO charge is an atom's charge in our DFT code's intrinsic atomic orbitals.", "band_edges_eV": {"HSE06": {"Si": {"valence": 0.0, "conduction": 1.13}, "amorphous SiO₂": {"valence": -3.53, "conduction": 3.94}}, "HISS": {"Si": {"valence": 0.0, "conduction": 1.41}, "amorphous SiO₂": {"valence": -4.02, "conduction": 4.53}}, "TASK": {"Si": {"valence": 0.0, "conduction": 1.0}, "amorphous SiO₂": {"valence": -3.3, "conduction": 5.2}}, "r²SCAN": {"Si": {"valence": 0.0, "conduction": 0.76}, "amorphous SiO₂": {"valence": -2.95, "conduction": 3.41}}, "G₀W₀ from HSE06, in the bulk crystal, on HSE06's scale, with no like correction to the defect's levels": {"known_error": "G₀W₀'s edges aren't shown to be better than the hybrids'. It has no vertex terms or vibrations, its gap of Si is 1.41 eV, or 26% over the 1.12 measured at room temperature, and a start from r²SCAN made seven crystals' gaps 6 to 15% narrower.", "Si": {"valence": -0.55, "conduction": 0.86}}}, "reaction_energy_at_mid-gap_eV": {"exchanging atoms with fcc Al and Si": {"HSE06": -1.47, "HISS": -1.54, "r²SCAN": -1.48}}, "effect on the gap of Si": {"bare, it has a deep level in the gap; with the passivant, it is neutral across the gap": ["HSE06", "HISS", "r²SCAN"]}, "lowest_held_charges_as_the_Fermi_level_rises_through_that_gap": {"bare": {"HSE06": ["+1", "0"], "HISS": ["+1", "0"], "TASK": ["+1", "0"], "r²SCAN": ["+1", "0"]}, "passivated": {"HSE06": ["0"], "HISS": ["0"], "r²SCAN": ["0"]}}, "charge_transition_levels_eV": {"bare": {"+1/0": {"HSE06": 0.62, "HISS": 0.77, "TASK": 0.24, "r²SCAN": 0.29}, "0/−1": {"HSE06": 1.54, "HISS": 1.91, "TASK": 1.44, "r²SCAN": 1.25}}, "passivated": "No deep level was found."}, "agreement_of_the_functionals": {"all_give_the_reaction_with_the_elements_one_sign": true, "all_give_one_effect_on_the_gap": true}, "bare_at_mid-gap_in_HSE06": [{"charge": "+1", "net_spin_moment_mu_B": 0, "atoms": [{"atom": "Si122", "bonds_angstrom": {"O228": 1.576, "O189": 1.584, "Si113": 2.294}, "bond_angles_degrees": [116.7, 119.7, 123.3], "iao_charge": 1.4, "iao_charge_in_the_clean_stack": 1.2}], "largest_move_of_a_host_atom_angstrom": {"within 5 Å": 0.57, "beyond": 0.2}, "localised_orbitals": [{"eV": 1.14, "spin": "both", "filling": 0.0, "share_on_the_near_atoms": 0.68, "largest_shares": {"Si122": 0.33, "Si113": 0.08, "Si105": 0.06}}], "included_correction_for_periodic_images_eV": 0.07}], "passivated_in_HSE06": [{"charge": "0", "net_spin_moment_mu_B": 0, "atoms": [{"atom": "Al232", "bonds_angstrom": {"O228": 1.686, "O189": 1.691, "Si113": 2.388}, "bond_angles_degrees": [114.8, 119.9, 125.1], "iao_charge": 1.16}], "new_bonds_angstrom": {"Si113–Al232": 2.39, "O189–Al232": 1.69, "O228–Al232": 1.69}, "largest_move_of_a_host_atom_angstrom": {"within 5 Å": 0.75, "beyond": 0.25}, "included_correction_for_periodic_images_eV": 0.0, "near_atoms_angstrom": {"Al232": [0.0, 0.0, 0.0], "O228": [0.23, 1.5, 0.73], "O189": [0.28, -1.49, 0.74], "Si113": [-0.95, 0.09, -2.19], "Si157": [1.16, -2.67, 0.09], "Si154": [0.98, 2.85, 0.26], "O226": [2.29, -1.94, -0.82], "O227": [2.31, 2.39, -0.58], "Si117": [-2.1, -1.95, -2.33], "Si118": [-2.2, 2.09, -2.16], "O186": [0.28, -3.65, -0.86], "O193": [-3.07, 2.19, -0.76], "O197": [0.1, 3.8, -0.71], "O202": [-2.41, -1.67, 2.64], "O205": [-3.02, -2.34, -1.01], "Si105": [0.56, 0.09, -4.02], "O182": [1.85, -3.53, 1.26]}}], "charges_tried_and_not_held_with_the_passivant": {"r²SCAN": {"+2": "a hole lay in the stack's own filled states, wholly or in part"}}, "run_times": ["r²SCAN relaxation in our DFT code, 9 runs (230 to 231 atoms): 48 to 142 s each on 16 vCPUs (AMD EPYC).", "search of the defect's forms with the learned potential PET-MAD, 2 runs (230 atoms): 171 to 230 s each on 16 vCPUs (AMD EPYC, Intel Xeon).", "r²SCAN single point with a search for lower states in our DFT code, 4 runs (230 to 231 atoms): 84 to 151 s each on 16 vCPUs (AMD EPYC).", "r²SCAN rough single points on the proposed forms in our DFT code, 3 runs (230 atoms): 45 to 66 s each on 16 vCPUs (AMD EPYC, Intel Xeon).", "HSE06 relaxation in our DFT code, 4 runs (230 to 231 atoms): 184 to 386 s each on 16 vCPUs (AMD EPYC).", "HSE06 single point with a search for lower states in our DFT code, 2 runs (230 to 231 atoms): 29 to 36 s each on one H100.", "HSE06 relaxation in our DFT code (230 atoms): 28 s on one H200.", "HSE06 single point with a search for lower states in our DFT code, 3 runs (230 atoms): 28 to 47 s each on one H200.", "HISS single point with a search for lower states in our DFT code, 3 runs (230 atoms): 53 to 62 s each on one H200.", "HISS single point with a search for lower states in our DFT code, 2 runs (230 to 231 atoms): 45 to 59 s each on one H100.", "TASK single point with a search for lower states in our DFT code, 4 runs (230 to 231 atoms): 85 to 161 s each on 16 vCPUs (AMD EPYC).", "r²SCAN relaxation in our DFT code, 5 runs (230 atoms): 10 to 13 s each on one H100.", "r²SCAN single point with a search for lower states in our DFT code (230 atoms): 11 s on one H100.", "HSE06 relaxation in our DFT code (230 atoms): 13 s on one H100."]}